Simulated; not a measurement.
{"formula": "Ca2YTaO6", "space_group": "Pc", "property": "relaxed structure and formation energy", "method": {"name": "r²SCAN", "program": "dft", "known_error": "On oxides and halides in our tests, it missed measured formation enthalpies by 0.07 eV per atom and volumes by 1% on average. Its competing phases and elements may have used any of our builds. Put on one zero, their energies agreed within 0.13 meV per atom in nine of ten, but about one magnetic run in fifty ended in another state."}, "notes": ["A learned potential took the relaxation's first steps, and DFT finished it. No distortion of lower symmetry was looked for, except any that an order of spins or orbitals brings, so the crystal may be unstable against one.", "The values with spin–orbit coupling rest on a further run, with no atom moved. All the others leave it out.", "The hull is built from a list of measured and predicted phases of these elements, in the same method. Most of those were relaxed by a learned potential and then loosely by DFT, which in a few left the potential's cell as it was.", "In our tests the cohesive energies of 22 transition metals missed by 0.4 eV per atom on average, and a compound carries its elements' errors in proportion.", "A label such as Ca1 counts that element's sites, in the structure's order.", "The formation energy is relative to fcc Ca, hcp Y (ferromagnetic in r²SCAN, unlike the real metal; the moments lower that metal by about 40 meV per Y atom), bcc Ta and O₂ molecules.", "In a wide-gap oxide of Ti, V, Nb, Ta, Mo or W, the gap in r²SCAN is typically 0 to 15% below the measured edge of absorption, by our tests."], "values": {"formation_energy_eV_per_atom": -3.459, "energy_above_hull_meV_per_atom": 15, "cohesive_energy_eV_per_atom": 6.79, "band_gap_eV": 4.97, "gap_is_direct": false, "least_direct_gap_eV": 5.07, "density_g_per_cm3": 5.68, "volume_Å3_per_atom": 13.03, "magnetic_order": "none", "formation_energy_with_spin_orbit_eV_per_atom": -3.458, "band_gap_with_spin_orbit_eV": 4.93, "least_direct_gap_with_spin_orbit_eV": 5.02, "dimensions_of_bonding": 3, "is_polar": true, "nearest_neighbours_Å": {"Ta–O": 1.97, "Y–O": 2.21, "Ca–O": 2.24}, "neighbours": {"Ca1": "8 O at 2.33 to 2.91 Å [1 more O at 3.41 Å]", "Ca2": "6 O at 2.24 to 2.36 Å [CaO₆ octahedron, angles 80 to 100°]", "Y": "7 O at 2.21 to 2.88 Å [1 more O at 3.21 Å]", "Ta": "6 O at 1.97 to 2.03 Å [TaO₆ octahedron, angles 84 to 96°]", "O1 and O3": "1 Ta at 1.99 to 2.01 Å, 1 Y at 2.23 to 2.27 Å and 3 Ca (1 at 2.24 to 2.32 and 2 at 2.66 to 2.91 Å)", "O2": "1 Ta at 1.97 Å, 2 Ca at 2.28 and 2.35 Å and 2 Y at 2.58 and 2.88 Å", "O4, O5 and O6": "1 Ta at 1.98 to 2.03 Å, 1 Y at 2.21 to 2.41 Å and 2 Ca at 2.33 to 2.38 Å"}, "shortest_distances_of_other_pairs_Å": {"Ca–Y": 3.21, "Ca–Ta": 3.27, "Ca–Ca": 3.28, "Y–Ta": 3.33}, "lowest_mixture_of_other_formulas": [{"formula": "Ca4Ta2O9", "space_group": "P2_1/c", "share_of_atoms": 0.75, "formation_energy_eV_per_atom": -3.342, "structure_is_from": "the Materials Project"}, {"formula": "Y2O3", "space_group": "Ia-3", "share_of_atoms": 0.25, "formation_energy_eV_per_atom": -3.871, "structure_is_from": "the Materials Project"}], "energy_above_that_mixture_meV_per_atom": 15}, "structure": {"cell": {"a": 5.54, "b": 5.838, "c": 9.725, "beta": 124.04}, "sites": [["Ca", "2a", 0, 0.1978, 0], ["Ca", "2a", 0.2318, 0.2483, 0.7465], ["Y", "2a", 0.4541, 0.3093, 0.4827], ["Ta", "2a", 0.7346, 0.2425, 0.2492], ["O", "2a", 0.0921, 0.0699, 0.3127], ["O", "2a", 0.3939, 0.4144, 0.2074], ["O", "2a", 0.5113, 0.0538, 0.6743], ["O", "2a", 0.6227, 0.3191, 0.0226], ["O", "2a", 0.8268, 0.182, 0.4792], ["O", "2a", 1.0003, 0.485, 0.8339]], "relaxed_in": "r²SCAN", "before_relaxation": {"source": "a guess, made by putting other elements into another crystal's structure, and relaxing or resizing it with learned potentials", "space_group": "Pc", "cell": {"a": 5.54, "b": 5.825, "c": 9.75, "beta": 124.19}, "sites": [["Ca", "2a", 0, 0.1978, 0], ["Ca", "2a", 0.2304, 0.2465, 0.7466], ["Y", "2a", 0.4523, 0.3114, 0.4857], ["Ta", "2a", 0.7325, 0.2434, 0.2485], ["O", "2a", 0.0911, 0.0715, 0.3131], ["O", "2a", 0.3929, 0.4219, 0.2018], ["O", "2a", 0.5059, 0.0509, 0.6723], ["O", "2a", 0.6247, 0.3191, 0.0222], ["O", "2a", 0.8211, 0.1828, 0.4772], ["O", "2a", 0.9996, 0.4831, 0.8333]]}}, "notes_on_the_results": {"notes": ["Through its 8 O, Ca1 shares faces with 1 Ca and 1 Ta, edges with 2 Ca, 3 Y and 2 Ta, and corners with 5 Ca, 3 Y and 1 Ta. Through its 6 O, Ca2 shares faces with 1 Ca and 1 Y, edges with 2 Ca and 1 Y, and corners with 1 Ca (Ca–O–Ca 110°), 2 Y and 6 Ta. Through its 7 O, Y shares a face with 1 Ca, edges with 4 Ca and 3 Ta, and corners with 5 Ca, 2 Y and 1 Ta. Through its 6 O, Ta shares a face with 1 Ca, edges with 2 Ca and 3 Y, and corners with 7 Ca and 1 Y.", "Another structure of this formula, one from Alexandria in space group P2_1/c, lies 13 meV per atom below the crystal. That structure has a formation energy of −3.472 eV per atom and 13.1 Å³ per atom, and is listed with 20 atoms in its primitive cell. On its own mesh of k-points, that structure's gap is 4.6 eV in r²SCAN.", "The relaxed crystal is itself among the listed phases, one built by analogy with a form of Ca₂NdTaO₆.", "No moments survive from a start with parallel spins.", "The band gap is indirect, from the zone-boundary point k = (0.5, 0, 0) to a point near k = (0.43, 0.5, −0.56). The least direct gap lies at the zone-boundary point k = (0, 0.5, 0). Here k is in the reciprocal axes of the conventional cell."]}, "run_times": {"relaxation_and_ground_state": ["The learned potential PET-MAD, first guess at the structure, which DFT may not use (20 atoms): 12 s on 4 vCPUs (Intel Xeon).", "r²SCAN single point, 2 runs (20 atoms): 13 s (24 k-points) and 38 s (36 k-points, spin-polarised) on 4 vCPUs (AMD EPYC).", "r²SCAN single point (20 atoms, 150 k-points): 14 s on 16 vCPUs (AMD EPYC).", "r²SCAN relaxation (20 atoms, 36 k-points, 6 steps): 14 s on 16 vCPUs (AMD EPYC).", "r²SCAN single point with band energies, 2 runs (20 atoms, 36 k-points): 12 s (bands at 40 k-points) and 19 s (bands at 98 k-points) on 16 vCPUs (AMD EPYC).", "r²SCAN single point with band energies (20 atoms, 36 k-points, bands at 9 k-points): 16 s on 4 vCPUs (AMD EPYC).", "r²SCAN+SOC single point with band energies (20 atoms, 24 k-points, bands at 15 k-points): 22 s on 16 vCPUs (AMD EPYC).", "Together these used 27 vCPU-minutes."]}}